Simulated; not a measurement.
{"formula": "BiPdSe", "space_group": "P2_13", "property": "surface energy and work function", "of": {"face": "(1 1 1)", "terminations": ["half a plane of Se, with 3 Bi at 0.92 Å beneath it as cut", "half a plane of Se, with Bi at 1.00 Å beneath it as cut"]}, "method": {"name": "r²SCAN on a slab", "program": "dft", "known_error": "In our r²SCAN tests, work functions were 0.2 eV too low on average and up to 0.7 (37 faces of 16 crystals), and five elements' mean surface energies within 21% of measurement; compounds' are untested."}, "notes": ["The surface stress is rough: in our test on one face of a metal, it went from 0.8 to 1.9 N/m with the mesh and the thickness.", "The cut leaves half of one plane on each side, and a face that ends in a whole plane can have very different values.", "The cut breaks 6.2 Pd–Se (2.65 Å), 4.1 Bi–Pd (2.75 Å) and 3.4 Bi–Se (2.77 Å) bonds per nm², for the two new faces together.", "The slab's two sides differ, so its energy and stress are their means, and any pair of numbers is in the order of the terminations.", "The slab is bare and stoichiometric. A learned potential (PET-OMat) chose its cut and starting positions, from which r²SCAN relaxed it, with its middle held. A reconstruction may have been missed, and no other thickness was tried.", "The values leave out spin–orbit coupling."], "caution": "Some of these results are doubtful; see the notes after them.", "structure": {"cell": {"a": 6.497}, "sites": [["Bi", "4a", 0.3719, 0.3719, 0.3719], ["Pd", "4a", 0.0105, 0.0105, 0.0105], ["Se", "4a", 0.6184, 0.6184, 0.6184]], "relaxed_in": "r²SCAN", "starting_structure": "a calculated one from the Materials Project", "slab": {"atoms": 72, "thickness_A": 11.3, "surface_cell": {"a": 9.19, "b": 15.91, "gamma": 90.0}}}, "values": {"mean_surface_energy_J_per_m2": 0.71, "work_function_eV": [4.6, 4.78], "mean_tensile_surface_stress_averaged_over_directions_N_per_m": 1.1, "outer_atoms_move_out_from_slab_middle_A": [{"Se": -0.17}, {"Se": {"least": -0.48, "greatest": 0.19}}]}, "ground_state": {"method": "r²SCAN", "program": "dft", "energy_above_hull_meV_per_atom": 0, "magnetic_order": "none"}, "notes_on_the_results": {"notes": ["Relaxing forms new Bi–Se bonds of 2.63 Å in place of severed ones.", "It moves Se atoms by up to 1.5 Å, so the values are of a face that has rearranged, and may no longer end as it was cut.", "Another cut of this face gives 0.81 J/m², as the mean of its two sides."]}, "run_times": {"this_property": ["The learned potential PET-OMat, first guess at the structure, which DFT may not use (12 atoms): 9 s on 4 vCPUs (AMD EPYC).", "The learned potential PET-OMat, screening and relaxations of candidate slabs, 3 runs (at most 112 atoms): from 78 s (1 face) to 4.2 min (7 faces) on 16 vCPUs, summing to 7.0 min.", "r²SCAN relaxation in a fixed cell, 4 runs (cell with vacuum): from 53 s (36 atoms, 16 k-points, 7 steps) to 5.8 min (72 atoms, 12 k-points, 6 steps) on 16 vCPUs (AMD EPYC), summing to 10 min.", "r²SCAN single point, 7 runs: from 37 s (12 atoms, 810 k-points) to 4.1 min (72 atoms, 24 k-points, cell with vacuum) on 16 vCPUs (AMD EPYC), summing to 12 min.", "r²SCAN single point (12 atoms, 648 k-points): 78 s on 4 vCPUs (AMD EPYC).", "Together these used 7.7 vCPU-hours.", "These runs were for 4 cuts of its faces together."]}}